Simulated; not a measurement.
{"formula": "Sr2TiSnO6", "space_group": "C2/m", "property": "elastic stiffness", "method": {"name": "r²SCAN, from the stresses under small strains with the atoms relaxed, at 0 K", "program": "dft", "known_error": "In our tests of r²SCAN on semiconductors and insulators without moments, the bulk modulus was typically 6% from the measured one (167 crystals), and the shear modulus 4%, mostly too high (57)."}, "notes": ["The values leave out spin–orbit coupling.", "The remaining notes are on the crystal's structure and ground state.", "In a wide-gap oxide of Ti, V, Nb, Ta, Mo or W, the gap in r²SCAN is typically 0 to 15% below the measured edge of absorption, by our tests."], "caution": "Some of these results are doubtful; see the notes after them.", "structure": {"cell": {"a": 9.726, "b": 5.62, "c": 5.651, "beta": 125.44}, "sites": [["Sr", "4i", 0.2502, 0, 0.7534], ["Ti", "2a", 0, 0, 0], ["Sn", "2d", 0, 0.5, 0.5], ["O", "4i", 0.2442, 0, 0.2974], ["O", "8j", 0.0279, 0.2447, 0.7839]], "relaxed_in": "r²SCAN", "starting_structure": "a calculated one from the Alexandria database"}, "values": {"bulk_modulus_GPa": null, "shear_modulus_GPa": null, "young_modulus_GPa": null, "poisson_ratio": null, "elastically_stable": null, "elastic_constants_GPa": null, "density_g_per_cm3": 5.78}, "ground_state": {"method": "r²SCAN", "program": "dft", "energy_above_hull_meV_per_atom": 8, "magnetic_order": "none"}, "notes_on_the_results": {"notes": ["A strain of about 1% moves atoms by up to 0.27 Å, too far for the stresses to be taken as linear in it, so there are no reliable elastic constants. The crystal is very soft along that motion, or unstable. Atoms of the site O2, counting that element's sites in the structure's order, move furthest, one of them roughly along [110], under the strain ε₅ = +1.5%, ε₆ = −1.5% (x along a and y in the plane of a and b).", "A linear fit to the stresses all the same gives, in GPa, C₁₁ = 317, C₁₂ = 104, C₁₃ = 112, C₂₂ = 290, C₂₃ = 115, C₃₃ = 317, C₄₄ = 35.0, C₅₅ = 77.4, C₆₆ = 60.0, C₁₅ = −19.9, C₂₅ = 1.5, C₃₅ = 4.9, C₄₆ = 15.1 (atoms relaxed under strains of about 1%, x along a and y in the plane of a and b). Hill's mean of those gives a bulk modulus of 176 GPa and a shear modulus of 66.6 GPa. These numbers may be far off, and don't count as results."]}, "run_times": {"this_property": ["r²SCAN relaxation in a fixed cell for the elastic constants, 8 runs (10 atoms, 5×5×5 k-mesh): from 5 s (4 steps) to 17 s (8 steps) on 16 vCPUs, summing to 81 s."]}}